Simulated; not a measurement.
{"formula": "Sr2IrGa", "space_group": "R3m", "property": "relaxed structure and formation energy", "method": {"name": "r²SCAN+rVV10", "program": "our DFT code", "known_error": "On layered crystals in our tests, it missed measured formation enthalpies by 0.08 eV per atom and volumes by 1.9% on average. Its competing phases and elements may have used one too. Put on one zero, their energies agreed within 0.13 meV per atom in nine of ten, but about one magnetic run in fifty ended in another state."}, "notes": ["A learned potential took the relaxation's first steps, and DFT finished it. No distortion of lower symmetry was looked for, except any that an order of spins or orbitals brings, so the crystal may be unstable against one.", "The values with spin–orbit coupling rest on a further run, with no atom moved. All the others leave it out. In our tests on six compounds, our DFT code and VASP differed by 0.01 eV per atom on average in the coupling's effect on the formation energy.", "The hull is built from a list of measured and predicted phases of these elements, in the same method. Most of those were relaxed by a learned potential and then loosely by DFT, which in a few left the potential's cell as it was.", "In our tests the cohesive energies of 22 transition metals missed by 0.4 eV per atom on average, and a compound carries its elements' errors in proportion.", "The states at the Fermi level are averaged over about 0.1 eV.", "A label such as Sr1 counts that element's sites, in the structure's order.", "Our list of phases has no other structure of this formula, so none was compared."], "structure": {"cell": {"a": 4.289, "c": 24.413}, "sites": [["Sr", "3a", 0, 0, 0], ["Sr", "3a", 0, 0, 0.1702], ["Ir", "3a", 0, 0, 0.4182], ["Ga", "3a", 0, 0, 0.7518]], "relaxed_in": "r²SCAN+rVV10", "before_relaxation": {"source": "a calculated one from the Open Quantum Materials Database", "space_group": "R3m", "cell": {"a": 4.351, "c": 24.198}, "sites": [["Sr", "3a", 0, 0, 0], ["Sr", "3a", 0, 0, 0.1707], ["Ir", "3a", 0, 0, 0.4184], ["Ga", "3a", 0, 0, 0.7521]]}}, "values": {"formation_energy_eV_per_atom": -0.469, "energy_above_hull_meV_per_atom": 0, "cohesive_energy_eV_per_atom": 4.1, "band_gap_eV": 0.0, "states_at_fermi_level_per_eV_per_atom": 0.6, "unenhanced_sommerfeld_coefficient_mJ_per_K2_per_mol_of_atoms": 1.42, "density_g_per_cm3": 5.6, "volume_Å3_per_atom": 32.41, "magnetic_order": "none", "formation_energy_with_spin_orbit_eV_per_atom": -0.454, "band_gap_with_spin_orbit_eV": 0.0, "states_at_fermi_level_with_spin_orbit_per_eV_per_atom": 0.63, "dimensions_of_bonding": 2, "is_polar": true, "nearest_neighbours_Å": {"Ir–Ga": 2.48, "Sr–Ga": 3.23, "Sr–Ir": 3.23}, "neighbours": {"Sr1": "3 Ir at 3.23 Å and 3 Ga at 3.23 Å", "Sr2": "3 Ga at 3.23 Å and 3 Ir at 3.24 Å", "Ir": "3 Ga at 2.48 Å and 6 Sr (3 at 3.23 and 3 at 3.24 Å)", "Ga": "3 Ir at 2.48 Å and 6 Sr at 3.23 Å"}, "lowest_mixture_of_other_formulas": [{"formula": "Sr3Ir2Ga3", "space_group": "Pnma", "share_of_atoms": 0.571, "formation_energy_eV_per_atom": -0.567, "structure_is_from": "Alexandria"}, {"formula": "Sr6Ir", "space_group": "Pnma", "share_of_atoms": 0.25, "formation_energy_eV_per_atom": -0.128, "structure_is_from": "Alexandria"}, {"formula": "Sr2Ir2Ga", "space_group": "C2/c", "share_of_atoms": 0.179, "formation_energy_eV_per_atom": -0.47, "structure_is_from": "OQMD"}], "energy_above_that_mixture_meV_per_atom": -29}, "notes_on_the_results": {"notes": ["The strongest bonds, judged by their lengths, form layers, and the shortest contact between those is Sr–Sr at 4.69 Å.", "The formation energy is relative to fcc Sr (ferromagnetic in r²SCAN+rVV10, unlike the real metal; the moments lower it by about 8 meV per atom), fcc Ir and α-Ga.", "The relaxed crystal is itself among the listed phases, one from OQMD.", "No moments survive from a start with parallel spins."]}, "run_times": {"relaxation_and_ground_state": ["The learned potential PET-MAD, first guess at the structure, which DFT may not use (4 atoms): 9 s on 4 vCPUs (Intel Xeon).", "Our DFT code, r²SCAN+rVV10 single point, 3 runs (4 atoms): from 7 s (256 k-points, light settings) to 12 s (81 k-points, spin-polarised) on 4 vCPUs (AMD EPYC), summing to 29 s.", "Our DFT code, r²SCAN+rVV10 relaxation (4 atoms, 338 k-points, 6 steps): 24 s on 4 vCPUs (AMD EPYC).", "Our DFT code, r²SCAN+rVV10 relaxation (4 atoms, 2,048 k-points, 5 steps): 25 s on 16 vCPUs (AMD EPYC).", "Our DFT code, r²SCAN+rVV10 single point with band energies (4 atoms, 392 k-points, bands at 180 k-points): 26 s on 4 vCPUs (AMD EPYC).", "Our DFT code, r²SCAN+rVV10 single point with density of states (4 atoms, 1,323 k-points): 14 s on 16 vCPUs (AMD EPYC).", "Our DFT code, r²SCAN+rVV10+SOC single point with density of states (4 atoms, 1,323 k-points): 22 s on 16 vCPUs (AMD EPYC).", "Together these used 22 vCPU-minutes."]}}